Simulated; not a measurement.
{"formula": "Sc4Rh2Pd", "space_group": "R-3m", "property": "surface energy and work function", "of": {"face": "(1 0 -1 1)", "termination": "Sc, with Rh at 0.49 Å, Sc at 0.97 Å and Pd at 1.47 Å beneath it as cut"}, "method": {"name": "r²SCAN on a slab", "program": "dft", "known_error": "In our r²SCAN tests, work functions were 0.2 eV too low on average and up to 0.7 (37 faces of 16 crystals), and five elements' mean surface energies within 21% of measurement; compounds' are untested."}, "notes": ["The surface stress is rough: in our test on one face of a metal, it went from 0.8 to 1.9 N/m with the mesh and the thickness.", "The cut breaks 17.6 Sc–Rh (2.74 to 2.82 Å), 14.7 Sc–Sc (3.14 to 3.32 Å), 5.9 Rh–Pd (3.18 Å) and 5.9 Sc–Pd (2.81 Å) bonds per nm², for the two new faces together.", "The slab is bare and stoichiometric. A learned potential (PET-OMat) chose its cut and starting positions, from which r²SCAN relaxed it. A reconstruction may have been missed, and no other thickness was tried."], "values": {"surface_energy_J_per_m2": 1.63, "work_function_eV": 2.99, "tensile_surface_stress_averaged_over_directions_N_per_m": 0.4, "outer_atoms_move_out_from_slab_middle_A": {"Sc": -0.07}}, "structure": {"cell": {"a": 4.541, "c": 22.188}, "sites": [["Sc", "6c", 0, 0, 0.1279], ["Sc", "6c", 0, 0, 0.3793], ["Rh", "6c", 0, 0, 0.2522], ["Pd", "3a", 0, 0, 0]], "relaxed_in": "r²SCAN", "starting_structure": "a calculated one from the Alexandria database", "slab": {"atoms": 28, "thickness_A": 15.5, "surface_cell": {"a": 4.54, "b": 7.85, "gamma": 106.8}}}, "ground_state": {"method": "r²SCAN", "program": "dft", "energy_above_hull_meV_per_atom": 36, "magnetic_order": "none"}, "run_times": {"this_property": ["The learned potential PET-OMat, first guess at the structure, which DFT may not use (7 atoms): 8 s on 4 vCPUs (AMD EPYC).", "The learned potential PET-OMat, screening and relaxations of candidate slabs, 3 runs (at most 112 atoms): from 35 s (1 face) to 2.0 min (14 faces) on 16 vCPUs, summing to 3.3 min.", "r²SCAN relaxation in a fixed cell, 4 runs (cell with vacuum, 4 steps): from 10 s (14 atoms, 64 k-points) to 2.6 min (56 atoms, 20 k-points) on 16 vCPUs (Intel Xeon), summing to 4.9 min.", "r²SCAN single point, 4 runs: from 32 s (14 atoms, 144 k-points, cell with vacuum) to 2.5 min (7 atoms, 1,512 k-points) on 4 vCPUs (Intel Xeon), summing to 6.2 min.", "r²SCAN single point, 4 runs: from 45 s (28 atoms, 84 k-points, cell with vacuum) to 72 s (56 atoms, 42 k-points, cell with vacuum) on 16 vCPUs, summing to 4.2 min.", "Together these used 3.7 vCPU-hours.", "These runs were for 4 cuts of its faces together."]}}